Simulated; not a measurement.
{"reaction": "Ge(iPr)4 → Ge(iPr)3 + iPr", "what": "Loss of iPr from tetraisopropylgermane as a radical, in the gas", "ligands": {"iPr": "isopropyl"}, "about": "Each species is calculated as one uncharged molecule in vacuum, in its lowest form found, whatever its form in a real solid, liquid or vapour. Molecules are chosen to fill series, and some have never been made.", "series": ["Loss of iPr from M(iPr)4 as a radical, in the gas", "Loss of X from GeX4 as a radical, in the gas", "Loss of iPr from Ge(iPr)Z3 as a radical, in the gas"], "method": {"program": "The DFT code, in Gaussian basis sets, with all electrons and scalar relativity (X2C).", "structures": "Shapes, conformers and spins were searched with the learned potential OrbMol-v2. The lowest few of each spin were then relaxed in PBE0-D3(BJ), which also gave the harmonic vibrations. That used x2c-TZVPPall on C and H, and the energies' basis on other atoms.", "energies": "Single points on those structures, each with a search for lower electronic states, in x2c-TZVPPall (quadruple zeta from K on) with added diffuse functions, and with no counterpoise correction. Open shells are unrestricted, and so is a singlet where that lowers it. Each species has the spin that is lowest in ωB97M-V, which is the main method. ωB97M(2) is a double hybrid.", "CCSD(T)": "On restricted Hartree–Fock orbitals, in x2c-TZVPPall, plus MP2's change on going to x2c-QZVPPall with added diffuse functions. Hf to Hg instead have cc-pwCVTZ-PP and cc-pwCVQZ-PP, with core potentials. The valence is correlated, with any shells just under it, and the rest is frozen. It isn't extrapolated to a complete basis.", "thermal_terms": "An ideal gas at 1 bar, of rigid rotors with PBE0-D3(BJ)'s unscaled harmonic vibrations. The entropy of modes under about 100 cm⁻¹ is damped by Grimme's formula. Only one conformer counts, so entropies and free energies of floppy molecules are rough. All the methods share these terms, and the spin–orbit shift.", "charges_and_bond_orders": "Intrinsic charges and spin populations come from the DFT code's own form of intrinsic atomic orbitals, and bond orders are Wiberg–Mayer indices in similar orbitals.", "spin_orbit_coupling": "Only degenerate radicals' first-order lowering is counted, from their PBE0 orbitals, or for a free atom from the DFT code's built-in PBE atom."}, "check_against_measurements": "On 36 measured main-group bond enthalpies (nearly all to H, halogens or alkyls, and none of them to Ga or In), ωB97M-V is off by a mean of 10 kJ/mol (3.1%), and passes the marks that were set beforehand. Its changes between like molecules are 18% off, and 40 of the 40 clear ones have the right sign. The other methods' mean errors are PBE0-D3(BJ) 4.7% on 39, r²SCAN-D4 5.4% on 39, ωB97M(2) 3.3%, CCSD(T) 3.3% on 38. Cases that the two ωB97M functionals were probably fitted to don't count for those.", "check_of_the_search": "Of 139 random reactions that were searched again, with 2.5 times the effort and other random starts, 0 of 263 species and 2 of 32 saddles came out over 4 kJ/mol lower. The largest fall in a barrier was 41 kJ/mol (13%). The reaction enthalpies moved by a mean of 0.1 kJ/mol (0.04%). That leaves out 1 whose repeat hadn't ended.", "products_less_reactants": {"enthalpy_at_298_K_kJ_per_mol": {"ωB97M-V": 299.5, "PBE0-D3(BJ)": 283.1, "r²SCAN-D4": 263.4, "ωB97M(2)": 306.4, "CCSD(T)": 306.0}, "agreement": "The 5 values agree on its sign. They span 43 kJ/mol, or 14% of ωB97M-V's.", "its_parts_kJ_per_mol": {"ωB97M-V electronic energy": 314.3, "spin–orbit shift": 0.0, "PBE0-D3(BJ) zero-point energy": -18.9, "heating to 298 K": 4.0}, "PBE0-D3(BJ)_entropy_at_298_K_J_per_mol_K": 227, "ωB97M-V_Gibbs_energy_at_1_bar_kJ_per_mol": {"298 K": 232, "500 K": 186, "700 K": 141}, "D3(BJ)_dispersion's_part_of_PBE0's_value_kJ_per_mol": 27.6}, "the_broken_bond_in_PBE0-D3(BJ)": {"ligand": "iPr", "distances_Å": {"Ge–C": 1.983}, "bond_order": 0.87, "relaxed_force_constant_N_per_m": 226, "ligand's_intrinsic_charge_e": -0.22, "ligand's_Bader_charge_e": -0.38, "electronic_energy_to_part_the_unrelaxed_fragments_kJ_per_mol": 340, "their_relaxation_afterwards_kJ_per_mol": {"the rest": -4, "the ligand": -39}}, "ceilings_on_the_rate": {"method": "A rough ceiling, as no path was searched: the equilibrium constant, times the rate at which the two products would rejoin if every collision of hard spheres 5 Å across did so, and at most kT/h. A barrier to rejoining, a change of spin or the need to line up makes the real rate lower, perhaps by powers of ten. It's the forward rate alone, in the high-pressure limit, so a small molecule at a reactor's pressure can be far slower, and a surface far faster. The rates aren't checked against measurements, and an error of 10 kJ/mol changes one 8-fold at 300 °C. The methods share their entropies, whose error can be tenfold too, and isn't in the spread.", "200 °C": {"log10_of_the_rate_per_s": {"ωB97M-V": -11.4, "PBE0-D3(BJ)": -9.6, "r²SCAN-D4": -7.4, "ωB97M(2)": -12.1, "CCSD(T)": -12.1}, "spread_across_methods_in_powers_of_ten": 4.7, "in_ωB97M-V": {"set_by": "the products' parting", "ΔH_kJ_per_mol": 299, "log10_of_the_prefactor_of_exp(−ΔH/RT)_per_s": 21.6}}, "300 °C": {"log10_of_the_rate_per_s": {"ωB97M-V": -5.7, "PBE0-D3(BJ)": -4.2, "r²SCAN-D4": -2.4, "ωB97M(2)": -6.3, "CCSD(T)": -6.3}, "spread_across_methods_in_powers_of_ten": 3.9, "in_ωB97M-V": {"set_by": "the products' parting", "ΔH_kJ_per_mol": 298, "log10_of_the_prefactor_of_exp(−ΔH/RT)_per_s": 21.5}}, "400 °C": {"log10_of_the_rate_per_s": {"ωB97M-V": -1.7, "PBE0-D3(BJ)": -0.4, "r²SCAN-D4": 1.1, "ωB97M(2)": -2.2, "CCSD(T)": -2.2}, "spread_across_methods_in_powers_of_ten": 3.3, "in_ωB97M-V": {"set_by": "the products' parting", "ΔH_kJ_per_mol": 297, "log10_of_the_prefactor_of_exp(−ΔH/RT)_per_s": 21.4}}}, "species": [{"species": "Ge(iPr)4", "name": "tetraisopropylgermane", "formula": "C12H28Ge", "spin": "singlet", "starts_relaxed": {"by the learned potential": 36, "by DFT, until clearly higher": 2}, "in_PBE0-D3(BJ)": {"bonds_to_the_centre": [{"ligand": "iPr", "count": 4, "distances_Å": {"Ge–C": 1.982}, "bond_order": 0.87, "relaxed_force_constant_N_per_m": 226, "ligand's_intrinsic_charge_e": -0.22}], "angles_degrees": {"C–Ge–C": [107, 114]}, "centre's_charge_e": {"intrinsic": 0.88, "Bader": 1.51}, "dipole_moment_D": 0.0, "highest_filled_level_eV": -7.03, "orbital_gap_eV": 6.8, "zero_point_energy_kJ_per_mol": 985.5, "entropy_at_298_K_J_per_mol_K": 577, "strongest_harmonic_infrared_bands_[cm⁻¹,km/mol]": [[556, 63], [3026, 444], [3090, 260], [3109, 75], [3121, 117]], "atoms_Å": "Ge 0.000 0.000 0.000; C 2.543 1.470 0.229; C 1.824 0.230 0.741; C 1.835 0.173 2.263; H 2.035 2.389 0.531; H 2.622 1.481 -0.859; H 3.562 1.519 0.630; H 2.368 -0.645 0.368; H 1.332 -0.717 2.649; H 2.860 0.166 2.648; H 1.336 1.045 2.695; C 0.523 -2.896 0.155; C -0.567 -1.859 0.390; C -1.850 -2.231 -0.341; H 0.172 -3.895 0.435; H 1.420 -2.690 0.743; H 0.821 -2.942 -0.894; H -0.784 -1.846 1.464; H -1.686 -2.298 -1.419; H -2.220 -3.208 -0.012; H -2.648 -1.504 -0.175; C -1.271 0.637 -2.581; C 0.090 0.417 -1.936; C 0.907 -0.612 -2.706; H -1.160 0.913 -3.635; H -1.887 -0.265 -2.548; H -1.833 1.436 -2.093; H 0.630 1.370 -1.972; H 1.893 -0.775 -2.264; H 0.397 -1.578 -2.737; H 1.059 -0.296 -3.744; C -1.796 0.790 2.198; C -1.348 1.210 0.805; C -0.895 2.664 0.785; H -2.576 1.463 2.571; H -2.207 -0.221 2.210; H -0.974 0.820 2.916; H -2.211 1.117 0.137; H -1.702 3.331 1.107; H -0.579 2.987 -0.210; H -0.055 2.827 1.465"}}, {"species": "Ge(iPr)3", "name": "triisopropylgermanium", "formula": "C9H21Ge", "spin": "doublet", "⟨S²⟩_in_ωB97M-V": 0.751, "starts_relaxed": {"by the learned potential": 32, "by DFT, until clearly higher": 2}, "in_PBE0-D3(BJ)": {"bonds_to_the_centre": [{"ligand": "iPr", "count": 3, "distances_Å": {"Ge–C": 1.992}, "bond_order": 0.89, "relaxed_force_constant_N_per_m": 208, "ligand's_intrinsic_charge_e": -0.2}], "angles_degrees": {"C–Ge–C": [110, 111]}, "centre's_charge_e": {"intrinsic": 0.6, "Bader": 1.04}, "centre's_intrinsic_spin_population": 0.85, "dipole_moment_D": 0.75, "highest_filled_level_eV": -5.1, "orbital_gap_eV": 3.16, "zero_point_energy_kJ_per_mol": 735.6, "entropy_at_298_K_J_per_mol_K": 517, "strongest_harmonic_infrared_bands_[cm⁻¹,km/mol]": [[549, 45], [1498, 31], [3023, 283], [3088, 140], [3114, 112]], "atoms_Å": "Ge 0.000 0.000 0.000; C -0.036 -2.140 1.982; C -0.770 -0.856 1.626; C -2.265 -1.098 1.455; H -0.450 -2.587 2.892; H -0.129 -2.886 1.188; H 1.029 -1.968 2.149; H -0.620 -0.131 2.432; H -2.460 -1.821 0.659; H -2.700 -1.507 2.374; H -2.810 -0.182 1.213; C -1.514 -0.988 -2.297; C -0.194 -1.219 -1.571; C 0.986 -1.122 -2.527; H -2.378 -1.098 -1.639; H -1.631 -1.704 -3.118; H -1.559 0.012 -2.734; H -0.205 -2.223 -1.134; H 0.874 -1.830 -3.355; H 1.933 -1.335 -2.029; H 1.064 -0.123 -2.964; C -0.990 2.569 0.941; C -0.900 1.744 -0.333; C -0.228 2.521 -1.454; H -1.510 3.515 0.757; H 0.005 2.814 1.323; H -1.528 2.047 1.735; H -1.915 1.474 -0.651; H 0.801 2.779 -1.190; H -0.760 3.458 -1.654; H -0.194 1.957 -2.388"}}, {"species": "iPr", "name": "isopropyl radical", "formula": "C3H7", "smiles": "C[CH]C", "spin": "doublet", "⟨S²⟩_in_ωB97M-V": 0.754}], "run_times": ["search over shapes, conformers and spins, with the learned potential OrbMol-v2, 3 runs (10 to 41 atoms): 12 to 700 s each on 4 vCPUs (AMD EPYC, Intel Xeon).", "PBE0-D3(BJ) relaxations and vibrations, in the DFT code, 2 runs (31 to 41 atoms): 359 to 395 s each on 16 vCPUs (AMD EPYC).", "single points in four functionals, with PBE0's charges and bond orders, in the DFT code, 2 runs (31 to 41 atoms): 119 to 315 s each on 16 vCPUs (AMD EPYC).", "PBE0-D3(BJ) relaxations and vibrations, in the DFT code (10 atoms): 15 s on 4 vCPUs (AMD EPYC).", "single points in four functionals, with PBE0's charges and bond orders, in the DFT code (10 atoms): 28 s on 4 vCPUs (AMD EPYC).", "CCSD(T) in a triple-zeta basis, and MP2 in a quadruple-zeta one, in the DFT code, 2 runs (31 to 41 atoms): 86 to 94 s each on one H200.", "CCSD(T) in a triple-zeta basis, and MP2 in a quadruple-zeta one, in the DFT code (10 atoms): 24 s on 8 vCPUs (AMD EPYC).", "PBE0-D3(BJ) single points of the two unrelaxed fragments, in the DFT code (31 atoms): 18 s on 16 vCPUs (AMD EPYC)."]}